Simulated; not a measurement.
{"formula": "V3Ni2Pd2As4", "space_group": "Pm", "property": "relaxed structure and formation energy", "method": {"name": "r²SCAN", "program": "dft", "known_error": "On magnetic metals in our tests, it missed measured formation enthalpies by 0.08 eV per atom and volumes by 2% on average. Its competing phases and elements may have used any of our builds. Put on one zero, their energies agreed within 0.13 meV per atom in nine of ten, but about one magnetic run in fifty ended in another state."}, "notes": ["A learned potential took the relaxation's first steps, and DFT finished it. No distortion of lower symmetry was looked for, except any that an order of spins or orbitals brings, so the crystal may be unstable against one.", "The hull is built from a list of measured and predicted phases of these elements, in the same method. Most of those were relaxed by a learned potential and then loosely by DFT, which in a few left the potential's cell as it was.", "In our tests the cohesive energies of 22 transition metals missed by 0.4 eV per atom on average, and a compound carries its elements' errors in proportion.", "The states at the Fermi level are averaged over about 0.1 eV.", "A label such as V1 counts that element's sites, in the structure's order.", "Our list of phases has no other structure of this formula, so none was compared.", "r²SCAN can give a metal moments that are too large, or that the real one lacks, and can choose the wrong order."], "caution": "Some of these results are doubtful; see the notes after them.", "structure": {"cell": {"a": 6.172, "b": 3.789, "c": 7.154, "beta": 90.04}, "sites": [["V", "1a", 0, 0, 0], ["V", "1a", 0.4942, 0, 0.1351], ["V", "1b", 0.562, 0.5, 0.5097], ["Ni", "1a", 0.4025, 0, 0.7695], ["Ni", "1b", 0.6526, 0.5, 0.88], ["Pd", "1a", 0.8831, 0, 0.3904], ["Pd", "1b", 0.1894, 0.5, 0.2535], ["As", "1a", 0.2851, 0, 0.4634], ["As", "1a", 0.7826, 0, 0.716], ["As", "1b", 0.2656, 0.5, 0.9133], ["As", "1b", 0.7729, 0.5, 0.1835]], "relaxed_in": "r²SCAN", "before_relaxation": {"source": "a calculated one from the Open Quantum Materials Database", "space_group": "Pm", "cell": {"a": 6.101, "b": 3.762, "c": 7.251, "beta": 90.12}, "sites": [["V", "1a", 0, 0, 0], ["V", "1a", 0.4965, 0, 0.1301], ["V", "1b", 0.5685, 0.5, 0.508], ["Ni", "1a", 0.4076, 0, 0.7665], ["Ni", "1b", 0.6592, 0.5, 0.8748], ["Pd", "1a", 0.8866, 0, 0.3888], ["Pd", "1b", 0.1914, 0.5, 0.2523], ["As", "1a", 0.2989, 0, 0.458], ["As", "1a", 0.7964, 0, 0.7128], ["As", "1b", 0.2665, 0.5, 0.9147], ["As", "1b", 0.769, 0.5, 0.1812]]}}, "values": {"formation_energy_eV_per_atom": -0.453, "energy_above_hull_meV_per_atom": 46, "cohesive_energy_eV_per_atom": 4.36, "band_gap_eV": 0.0, "states_at_fermi_level_per_eV_per_atom": 0.49, "unenhanced_sommerfeld_coefficient_mJ_per_K2_per_mol_of_atoms": 1.15, "density_g_per_cm3": 7.77, "volume_Å3_per_atom": 15.21, "magnetic_order": "ferrimagnetic", "kind_of_order_is_decided_in_this_method": false, "net_moment_μB_per_formula_unit": 1.55, "dimensions_of_bonding": 3, "is_polar": true, "nearest_neighbours_Å": {"Ni–As": 2.29, "Pd–As": 2.41, "V–As": 2.43}, "neighbours": {"V1": "5 As (1 at 2.43, 2 at 2.58 and 2 at 2.70 Å), 3 Pd (2 at 2.87 and 1 at 2.88 Å), 3 Ni (1 at 2.98 and 2 at 2.99 Å) and 2 V at 3.20 and 3.27 Å", "V2": "5 As (2 at 2.58, 1 at 2.68 and 2 at 2.85 Å), 3 Ni (1 at 2.68 and 2 at 2.81 Å), 3 Pd (2 at 2.80 and 1 at 3.01 Å) and 4 V (1 at 3.20, 1 at 3.27 and 2 at 3.31 Å) [1 more As at 3.49 Å]", "V3": "5 As (2 at 2.57, 1 at 2.67 and 2 at 2.76 Å), 3 Ni (1 at 2.71 and 2 at 2.83 Å), 3 Pd (2 at 2.87 and 1 at 2.94 Å) and 2 V at 3.31 Å [1 more As at 3.42 Å]", "Ni1": "4 As (1 at 2.31, 2 at 2.32 and 1 at 2.38 Å), 2 Ni at 2.57 Å and 4 V (1 at 2.68, 2 at 2.83 and 1 at 2.98 Å) [NiAs₄ tetrahedron, angles 99 to 116°]", "Ni2": "4 As (1 at 2.29, 2 at 2.37 and 1 at 2.40 Å), 2 Ni at 2.57 Å and 5 V (1 at 2.71, 2 at 2.81 and 2 at 2.99 Å) [NiAs₄ tetrahedron, angles 103 to 113°]", "Pd1": "4 As (1 at 2.41, 2 at 2.50 and 1 at 2.54 Å), 2 Pd at 2.85 Å and 4 V (2 at 2.87, 1 at 2.88 and 1 at 3.01 Å) [PdAs₄ tetrahedron, angles 93 to 120°]", "Pd2": "4 As (1 at 2.48, 2 at 2.49 and 1 at 2.62 Å), 5 V (2 at 2.80, 2 at 2.87 and 1 at 2.94 Å) and 2 Pd at 2.85 Å", "As1": "1 Ni at 2.31 Å, 3 Pd (2 at 2.49 and 1 at 2.54 Å) and 3 V (2 at 2.57 and 1 at 2.68 Å)", "As2": "3 Ni (2 at 2.37 and 1 at 2.38 Å), 1 Pd at 2.41 Å and 3 V (1 at 2.43 and 2 at 2.76 Å)", "As3": "3 Ni (2 at 2.32 and 1 at 2.40 Å), 1 Pd at 2.48 Å and 4 V (2 at 2.58 and 2 at 2.85 Å)", "As4": "1 Ni at 2.29 Å, 3 Pd (2 at 2.50 and 1 at 2.62 Å) and 5 V (2 at 2.58, 1 at 2.67 and 2 at 2.70 Å)"}, "shortest_distances_of_other_pairs_Å": {"Ni–Pd": 3.91}, "lowest_mixture_of_other_formulas": [{"formula": "V3Ni4As4", "space_group": "Pm", "share_of_atoms": 0.333, "formation_energy_eV_per_atom": -0.477, "structure_is_from": "OQMD"}, {"formula": "Pd3As", "space_group": "I-4", "share_of_atoms": 0.242, "formation_energy_eV_per_atom": -0.368, "structure_is_from": "the Materials Project"}, {"formula": "VAs", "space_group": "Cmcm", "share_of_atoms": 0.242, "formation_energy_eV_per_atom": -0.658, "structure_is_from": "the Materials Project"}, {"formula": "VNiAs", "space_group": "Pnma", "share_of_atoms": 0.182, "formation_energy_eV_per_atom": -0.503, "structure_is_from": "the Materials Project"}], "energy_above_that_mixture_meV_per_atom": 46}, "notes_on_the_results": {"notes": ["Through its 5 As, V1 shares edges with 4 V, 3 Ni and 3 Pd, and corners with 8 V (V–As–V 132 to 143°), 5 Ni and 3 Pd. Through its 5 As, V2 shares edges with 6 V, 3 Ni and 3 Pd, and corners with 4 V (V–As–V 132 to 143°), 3 Ni and 5 Pd. Through its 5 As, V3 shares edges with 4 V, 3 Ni and 3 Pd, and corners with 4 V (V–As–V 133 to 136°), 3 Ni and 5 Pd. Through its 4 As, Ni1 shares edges with 4 V and 2 Ni, and corners with 6 V, 2 Ni (Ni–As–Ni 110°) and 6 Pd. Through its 4 As, Ni2 shares edges with 5 V and 2 Ni, and corners with 5 V, 2 Ni (Ni–As–Ni 106°) and 6 Pd. Through its 4 As, Pd1 shares edges with 4 V and 2 Pd, and corners with 8 V, 6 Ni and 2 Pd (Pd–As–Pd 99°). Through its 4 As, Pd2 shares edges with 5 V and 2 Pd, and corners with 5 V, 6 Ni and 2 Pd (Pd–As–Pd 99°).", "The formation energy is relative to bcc V, ferromagnetic fcc Ni, fcc Pd (ferromagnetic in r²SCAN, unlike the real metal; the moments lower that metal by about 10 meV per Pd atom) and black As (not its usual form).", "The magnetic order is undecided, since the lowest states are too close to rank with confidence."]}, "run_times": {"relaxation_and_ground_state": ["The learned potential PET-OMat, first guess at the structure, which DFT may not use (11 atoms): 10 s on 4 vCPUs (AMD EPYC).", "r²SCAN single point, 2 runs (11 atoms): 18 s (60 k-points, spin-polarised) and 27 s (280 k-points, light settings) on 4 vCPUs (AMD EPYC).", "r²SCAN single point, 30 runs (spin-polarised): from 16 s (11 atoms, 280 k-points, light settings) to 68 s (22 atoms, 147 k-points, light settings) on 16 vCPUs, summing to 21 min.", "r²SCAN relaxation, 3 runs (spin-polarised, 6 steps): from 29 s (11 atoms, 216 k-points) to 68 s (22 atoms, 120 k-points) on 16 vCPUs (AMD EPYC), summing to 2.2 min.", "r²SCAN single point with band energies (11 atoms, 512 k-points, bands at 378 k-points, spin-polarised): 73 s on 16 vCPUs (AMD EPYC).", "Together these used 6.6 vCPU-hours."]}}